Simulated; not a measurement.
{"formula": "BaZn(BO3)F", "space_group": "P-6", "property": "Seebeck coefficient against doping and temperature", "of": {"carriers": "electrons"}, "method": {"name": "Boltzmann equation at a constant relaxation time, on r²SCAN's bands with spin–orbit coupling", "program": "The DFT code and BoltzTraP2 26.3.1"}, "notes": ["BoltzTraP2 interpolated the bands from 183 k-points that symmetry leaves distinct, and misses further points near the edges by about 1 meV.", "Each mass is that of one parabolic band with as many electrons and the same conductivity or Seebeck coefficient.", "The values without an axis are for grains of all orientations side by side.", "While one sign of carrier conducts, the coefficient depends on how the relaxation time changes with energy, and not on its length. The second set of values has scattering in proportion to the density of states, which in doped crystals missed measurements by more, nearly always falling short, and sometimes had the wrong sign.", "The highest power factor is sought among the dopings of 10¹⁷ to 10²¹ per cm³ that give the coefficient the carriers' own sign, and leave the Fermi level within 0.5 eV of the gap.", "Doping only moves the Fermi level in the static crystal's bands, which is crude at 10²¹ per cm³. Phonon drag and polarons are left out, and whether the crystal can be so doped or so heated isn't calculated.", "The remaining notes are on the crystal's structure and ground state.", "The gap in r²SCAN is typically 20 to 30% too narrow, by our tests."], "caution": "Some of these results are doubtful; see the notes after them.", "values": {"net_doping_per_cm3": [1e+18, 1e+19, 1e+20, 1e+21], "seebeck_coefficient_microvolt_per_K": {"300 K": [-405, -214, -69, null], "600 K": [-495, -300, -125, null], "900 K": [-549, -352, -168, null]}, "seebeck_coefficient_with_scattering_by_density_of_states_microvolt_per_K": {"300 K": [-355, -171, -44, null], "600 K": [-446, -252, -87, null], "900 K": [-498, -302, -123, null]}, "seebeck_coefficient_by_axis_microvolt_per_K": {"a": {"300 K": [-405, -214, -69, null], "600 K": [-495, -299, -125, null], "900 K": [-548, -351, -167, null]}, "c": {"300 K": [-406, -215, -70, null], "600 K": [-496, -300, -126, null], "900 K": [-550, -353, -169, null]}}, "conductivity_over_relaxation_time_1e18_per_ohm_m_s": {"300 K": [0.055, 0.55, 5.2, null], "600 K": [0.053, 0.53, 5.1, null], "900 K": [0.052, 0.51, 5.0, null]}, "conductivity_over_relaxation_time_by_axis_1e18_per_ohm_m_s": {"a": {"300 K": [0.054, 0.54, 5.1, null], "600 K": [0.052, 0.52, 5.0, null], "900 K": [0.05, 0.5, 4.9, null]}, "c": {"300 K": [0.057, 0.57, 5.5, null], "600 K": [0.055, 0.55, 5.4, null], "900 K": [0.054, 0.54, 5.2, null]}}, "fermi_level_above_the_conduction_band_bottom_eV": {"300 K": [-0.06, 0.01, 0.15, null], "600 K": [-0.17, -0.04, 0.13, null], "900 K": [-0.3, -0.12, 0.11, null]}, "conductivity_mass_in_electron_masses": {"300 K": [0.51, 0.52, 0.54, null], "600 K": [0.53, 0.53, 0.55, null], "900 K": [0.55, 0.55, 0.57, null]}, "seebeck_mass_in_electron_masses": {"300 K": [0.5, 0.5, 0.51, null], "600 K": [0.51, 0.51, 0.51, null], "900 K": [0.51, 0.51, 0.52, null]}, "highest_power_factor_over_relaxation_time_1e10_W_per_m_K2_s": {"300 K": 2.9, "600 K": 8.1, "900 K": 14}, "doping_at_that_power_factor_per_cm3": {"300 K": 3e+19, "600 K": 9e+19, "900 K": 2e+20}, "seebeck_coefficient_at_that_power_factor_microvolt_per_K": {"300 K": -131, "600 K": -135, "900 K": -138}, "gap_of_these_bands_eV": 4.24}, "structure": {"cell": {"a": 5.062, "c": 4.294}, "sites": [["Ba", "1a", 0, 0, 0], ["Zn", "1d", "1/3", "2/3", 0.5], ["B", "1f", "2/3", "1/3", 0.5], ["O", "3k", 0.3837, 0.074, 0.5], ["F", "1c", "1/3", "2/3", 0]], "relaxed_in": "r²SCAN", "starting_structure": "a measured one from the Crystallography Open Database"}, "ground_state": {"method": "r²SCAN", "program": "dft", "energy_above_hull_meV_per_atom": 8, "magnetic_order": "none"}, "notes_on_the_results": {"notes": ["The bands have a gap of 4.24 eV, against a gap of 4.25 eV without spin–orbit coupling.", "Within 0.3 eV of their bottom, the conduction bands have minima at Γ (one valley).", "A null Seebeck coefficient at one doping is where the Fermi level would lie over 0.5 eV beyond the gap, which wasn't calculated."], "on_the_method": {"known_error": "In our only tests with gaps over 1 eV in r²SCAN, on three oxides and TiCoSb, whose gaps reach 2.2 eV, it fell short of all 14 measured coefficients, typically by a third."}}, "run_times": {"this_property": ["r²SCAN+SOC single point with band energies (7 atoms, 150 k-points, bands at 60 k-points): 7 s on 16 vCPUs (AMD EPYC).", "r²SCAN+SOC single point with band energies, 2 runs (7 atoms, 150 k-points): 6 s (bands at 3 k-points) and 32 s (bands at 160 k-points) on 4 vCPUs.", "BoltzTraP2, band interpolation and Boltzmann transport (7 atoms, 12 bands, 183 irreducible k-points): 10 s on 4 vCPUs (Intel Xeon).", "BoltzTraP2, band interpolation and search for valleys (7 atoms, 12 bands, 183 irreducible k-points): 3 s on 4 vCPUs (Intel Xeon).", "Together these used 5.3 vCPU-minutes."]}}